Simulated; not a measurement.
{"formula": "CdZnGe2As4", "space_group": "I-4", "property": "surface energy and band edges", "of": {"face": "(0 0 1)", "terminations": ["half a plane of As, with ZnGe at 1.36 Å beneath it as cut", "half a plane of As, with CdGe at 1.47 Å beneath it as cut"]}, "method": {"name": "r²SCAN on a slab, with HSE06 for the band edges that are marked so", "program": "dft", "known_error": "In our tests on ten faces, ionisation energies were on average 0.4 eV off in HSE06 and 0.8 in r²SCAN, and up to 1.1 and 1.7 too low (MgO), and seven faces' affinities 0.3 and 0.4 eV off on average, and up to 0.9 and 1.2; the surface energy is untested."}, "notes": ["The cut leaves half of one plane on each side, and a face that ends in a whole plane can have very different values.", "The cut breaks 5.9 Ge–As (2.44 to 2.45 Å), 3.0 Cd–As (2.61 Å) and 3.0 Zn–As (2.48 Å) bonds per nm², for the two new faces together.", "The slab's two sides differ, so its energy and stress are their means, and any pair of numbers is in the order of the terminations.", "The slab is bare and stoichiometric. A learned potential (PET-OMat) chose its cut and starting positions, from which r²SCAN relaxed it, with its middle held. A reconstruction may have been missed."], "caution": "Some of these results are doubtful; see the notes after them.", "values": {"mean_surface_energy_J_per_m2": 0.73, "ionisation_energy_eV": [5.16, 5.08], "electron_affinity_eV": [4.83, 4.76], "ionisation_energy_hse06_eV": [5.33, 5.26], "electron_affinity_hse06_eV": [4.62, 4.54], "mean_tensile_surface_stress_averaged_over_directions_N_per_m": 1.0, "outer_atoms_move_out_from_slab_middle_A": [{"As": 0.08}, {"As": 0.15}]}, "structure": {"cell": {"a": 5.818, "c": 11.29}, "sites": [["Cd", "2a", 0, 0, 0], ["Zn", "2c", 0, 0.5, 0.25], ["Ge", "2b", 0, 0, 0.5], ["Ge", "2d", 0, 0.5, 0.75], ["As", "8g", 0.2352, 0.2386, 0.6298]], "relaxed_in": "r²SCAN", "starting_structure": "a calculated one from the Open Quantum Materials Database", "slab": {"atoms": 64, "thickness_A": 22.6, "surface_cell": {"a": 5.82, "b": 11.64, "gamma": 90.0}}}, "ground_state": {"method": "r²SCAN", "program": "dft", "energy_above_hull_meV_per_atom": 10, "magnetic_order": "none"}, "notes_on_the_results": {"notes": ["Relaxing forms new As–As bonds of 2.50 Å.", "It moves Ge atoms by up to 1.1 Å, so the values are of a face that has rearranged, and may no longer end as it was cut.", "Another cut of this face gives 0.81 J/m², as the mean of its two sides.", "Another cut of this face, which the learned potential puts about as low or lower, wasn't calculated to the end or failed a check.", "The remaining notes are on the crystal's structure and ground state.", "In r²SCAN, a gap as narrow as this crystal's is often half the real one, or less."]}, "run_times": {"this_property": ["The learned potential PET-OMat, first guess at the structure, which DFT may not use (8 atoms): 8 s on 4 vCPUs (AMD EPYC).", "The learned potential PET-OMat, screening and relaxations of candidate slabs, 3 runs (at most 128 atoms): from 53 s (1 face) to 3.6 min (14 faces) on 16 vCPUs, summing to 5.7 min.", "r²SCAN relaxation in a fixed cell (32 atoms, 8 k-points, cell with vacuum, 5 steps): 1.8 min on 4 vCPUs (Intel Xeon Platinum 8488C).", "r²SCAN single point (32 atoms, 15 k-points, cell with vacuum): 28 s on 16 vCPUs (AMD EPYC).", "r²SCAN single point, 2 runs (8 atoms): 18 s (180 k-points) and 21 s (225 k-points) on 4 vCPUs (AMD EPYC).", "r²SCAN relaxation in a fixed cell, 7 runs (cell with vacuum): from 36 s (24 atoms, 16 k-points, 6 steps) to 1.9 min (64 atoms, 8 k-points, 7 steps) on 16 vCPUs (AMD EPYC), summing to 9.7 min.", "r²SCAN single point, 20 runs: from 16 s (16 atoms, 90 k-points) to 3.0 min (64 atoms, 50 k-points, cell with vacuum) on 16 vCPUs (AMD EPYC), summing to 22 min.", "r²SCAN single point, 3 runs: from 29 s (8 atoms, 150 k-points) to 41 s (32 atoms, 6 k-points, cell with vacuum) on 4 vCPUs (AMD EPYC), summing to 1.8 min.", "r²SCAN single point with band energies, 4 runs (cell with vacuum): from 86 s (40 atoms, 25 k-points, bands at 20 k-points) to 3.6 min (64 atoms, 15 k-points, bands at 22 k-points) on 16 vCPUs (AMD EPYC), summing to 10 min.", "r²SCAN single point with band energies, 2 runs (8 atoms, bands at 1 k-point): 9 s (5×5×5 k-mesh) and 10 s (75 k-points) on 4 vCPUs (AMD EPYC).", "HSE06 single point with band energies (8 atoms, 75 k-points, bands at 1 k-point): 22 s on 16 vCPUs (AMD EPYC).", "HSE06 single point, 4 runs (cell with vacuum): from 78 s (24 atoms, 9 k-points) to 4.3 min (48 atoms, 6 k-points) on 16 vCPUs (AMD EPYC), summing to 11 min.", "Together these used 16 vCPU-hours.", "These runs were for 5 cuts of its faces together."]}}